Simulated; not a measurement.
{"material": "amorphous Si oxynitride with 27% N", "nominal_atomic_percent": {"N": 17.22, "O": 46.57, "Si": 36.2}, "how_its_cells_were_made": "The learned potential PET-MAD-S 1.6 cooled 6 melts of about 101 atoms (starting temperature 3800 to 4400 K) at 85 to 96 K/ps, with its pressure corrected to DFT's, to 45% of their starting temperature, and then to 300 K in a few ps. VASP, in r²SCAN+rVV10 without spin, then relaxed each glass's atoms and volume at 0 K. Springs kept the hot anions from pairing. So fast a quench leaves more disorder than a real glass has, and the composition may really crystallise or unmix.", "cell": "Number 5 of 6. One cell's values scatter about the glass's.", "atoms_in_the_cell": {"N": 18, "O": 47, "Si": 37}, "structure": {"method": "A learned potential's quench, last relaxed in r²SCAN+rVV10 by our DFT code.", "cubic_cell_side_angstrom": 11.186, "positions_angstrom": {"N": [[4.58, 8.62, 10.26], [5.77, 7.21, 6.3], [0.85, 7.9, 5.53], [0.44, 5.17, 10.83], [1.74, 4.38, 8.4], [7.03, 1.55, 6.5], [5.24, 10.21, 5.9], [2.13, 9.96, 5.62], [9.09, 9.21, 3.68], [3.76, 8.61, 7.69], [2.43, 6.79, 9.63], [4.12, 2.14, 2.21], [8.13, 5.12, 5.99], [9.97, 4.55, 8.53], [5.48, 0.16, 1.85], [8.45, 7.8, 5.6], [6.37, 9.26, 8.26], [7.93, 2.71, 9.44]], "O": [[1.13, 7.59, 0.84], [5.06, 6.45, 0.54], [10.42, 10.05, 5.91], [9.33, 1.05, 2.8], [7.82, 6.15, 3.54], [10.88, 10.13, 10.22], [1.72, 0.53, 9.63], [8.16, 6.54, 7.92], [8.83, 3.61, 3.53], [3.63, 11.1, 3.92], [10.29, 6.59, 3.95], [9.17, 9.05, 8.49], [10.89, 2.92, 10.12], [5.55, 1.4, 4.56], [7.44, 11.12, 4.15], [1.28, 5.39, 4.84], [6.45, 4.45, 11.02], [7.92, 0.17, 8.69], [2.1, 9.24, 9.9], [5.9, 1.98, 11.0], [2.48, 3.28, 5.82], [7.93, 10.23, 6.37], [1.69, 2.99, 0.91], [6.09, 8.67, 1.37], [8.04, 2.71, 1.08], [4.9, 3.17, 6.57], [3.89, 4.26, 0.79], [3.54, 7.69, 4.92], [4.36, 4.97, 9.48], [1.55, 10.24, 0.95], [3.39, 0.98, 6.37], [3.49, 5.93, 7.21], [8.02, 10.43, 1.54], [4.44, 11.11, 9.01], [4.02, 5.26, 4.87], [10.46, 3.25, 1.58], [3.34, 2.26, 8.49], [3.53, 8.41, 1.51], [10.6, 6.04, 6.59], [10.94, 7.5, 9.76], [6.41, 10.49, 10.69], [1.68, 8.74, 3.15], [2.51, 3.98, 3.18], [3.57, 1.17, 11.04], [6.51, 3.79, 4.52], [9.53, 2.0, 7.76], [0.52, 9.24, 7.92]], "Si": [[3.44, 2.5, 6.87], [7.93, 1.62, 8.0], [9.56, 3.01, 9.05], [4.8, 8.01, 0.62], [9.14, 2.61, 2.27], [0.37, 4.52, 9.2], [1.97, 8.77, 1.58], [4.82, 1.38, 0.82], [3.59, 10.81, 5.55], [3.28, 0.98, 9.46], [4.92, 5.03, 11.0], [7.4, 6.71, 6.45], [1.27, 10.43, 10.53], [8.87, 7.39, 3.97], [0.14, 6.44, 5.22], [7.89, 4.67, 4.35], [10.66, 8.96, 9.12], [4.21, 6.53, 5.89], [8.57, 10.76, 3.01], [7.88, 9.9, 8.07], [9.05, 9.37, 5.41], [2.6, 4.47, 4.72], [5.41, 9.89, 9.55], [1.0, 6.81, 10.61], [2.17, 8.51, 4.67], [6.05, 2.66, 5.57], [7.13, 2.99, 10.93], [5.24, 8.81, 7.01], [9.27, 5.48, 7.29], [2.98, 5.45, 8.68], [3.03, 3.37, 1.8], [0.68, 9.38, 6.34], [0.31, 3.64, 0.42], [6.62, 0.06, 5.57], [3.23, 8.28, 9.22], [4.68, 0.88, 3.19], [6.5, 10.2, 1.1]]}}, "density": {"method": "The volume that VASP's r²SCAN+rVV10 gave after the learned potential's quench.", "known_error": "It was 4% from the measured density (root mean square) in 45 oxide glasses and dense films.", "g_per_cm3": 2.42}, "thermal_conductivity": {"method": "Calculated by the harmonic theory of Allen and Feldman, in r²SCAN+rVV10 without spin, by our plane-wave PAW DFT code. That relaxed the cell's atoms again at its volume, to 0.003 eV/Å, and found its force constants by perturbation theory, at 500 eV and Γ. They were interpolated to 4×4×4 wavevectors, with the long-ranged forces of the Born charges. A mode's diffusivity sums its couplings to the others by the heat flux, and we gave that sum's delta function a Gaussian's standard deviation of 1.6 meV, which is four spacings of the lower half of the modes. The modes have Bose–Einstein statistics, and the structure is frozen at every temperature. Anharmonicity, the long free paths of sound waves, any electrons' heat and a film's interfaces are left out.", "known_error": "It usually reads low, and it failed its check on films. For about 55 bulk oxide glasses at room temperature, it gave a median 0.8 of the measured value, and 0.65 to 1.1 for eight in ten. About a quarter of those were measured as diffusivities, which we multiplied by our own heat capacities. For 19 oxide and nitride films the median was 0.8 too, but that range was 0.5 to 1.6, and it predicted the changes between one laboratory's films no better than assuming none. In–Zn and In–Ga–Zn oxides read 0.45 to 0.75, and no oxide of Hf or Zr could be checked. Other temperatures are nearly unchecked, and the cold values can be much lower still, as Si₃N₄'s was at 100 K.", "at_300_k_w_per_m_k": 1.03, "along_x_y_and_z_at_300_k_w_per_m_k": [0.991, 1.02, 1.06], "by_temperature_w_per_m_k": {"100 K": 0.453, "150 K": 0.669, "200 K": 0.824, "250 K": 0.939, "300 K": 1.03, "400 K": 1.14, "500 K": 1.22, "600 K": 1.27}}, "dielectric_response": {"method": "Perturbation theory in r²SCAN+rVV10 by our DFT code, on a shifted 2×2×2 mesh, with the ions' part from the harmonic modes at Γ. One soft mode can dominate that part in a cell.", "known_error": "These weren't themselves checked against measurements. In 356 oxide cells both constants were a median 2% above those of a method in VASP, whose static constant erred by about 25% against measured oxides. That one was 1.6 to 1.8 times too high for five of nine films with much La or Zr, and only 0.4 to 0.6 of the four highest measured constants, those of Nb₂O₅, SrTa₂O₆, LaLuO₃ and a bismuth borate.", "electronic_dielectric_constant": 2.57, "static_dielectric_constant": 5.07, "mean_born_charges_e": {"N": -2.03, "O": -1.74, "Si": 3.2}}, "run_times": ["r²SCAN+rVV10 relaxation, perturbation theory with a field and Allen–Feldman sums in our DFT code (102 atoms): 378 s on 16 vCPUs (AMD EPYC)."]}